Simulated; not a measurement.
{"formula": "CaYCuS3", "space_group": "P2_1/m", "property": "electric field gradients and quadrupole couplings", "method": {"name": "r²SCAN", "program": "dft", "known_error": "In our tests on 74 crystals, 83 quadrupole couplings of various elements lay typically 10% from the measured ones, and within 25% four times in five, though small ones can be far off."}, "notes": ["The gradients are for atoms at rest. Vzz is the tensor's principal value of largest size. A coupling is the size of eQVzz/h, for the isotope's tabulated quadrupole moment Q (Stone, IAEA, INDC(NDS)-0833, 2021). A site's number counts its element's sites in the structure's order.", "The remaining notes are on the crystal's structure and ground state.", "r²SCAN puts Cu's and Ag's filled d levels too high, so such a compound's gap is typically 0.6 to 1.1 eV too narrow, and can close."], "caution": "Some of these results are doubtful; see the notes after them.", "values": {"sites": {"Ca": {"Vzz_1e21_V_per_m2": 0.92, "asymmetry": 0.92, "isotope": "43Ca", "quadrupole_coupling_size_MHz": 0.908, "highest_NQR_line_MHz": 0.177}, "Y": {"Vzz_1e21_V_per_m2": -1.3, "asymmetry": 0.33}, "Cu": {"Vzz_1e21_V_per_m2": 1.51, "asymmetry": 0.48, "Vzz_axis": "at 26° to its shortest bond (to S)", "isotope": "63Cu", "quadrupole_coupling_size_MHz": 8.02, "highest_NQR_line_MHz": 4.16}, "S1": {"Vzz_1e21_V_per_m2": 3.65, "asymmetry": 0.17, "isotope": "33S", "quadrupole_coupling_size_MHz": 6.13, "highest_NQR_line_MHz": 3.08}, "S2": {"Vzz_1e21_V_per_m2": -1.43, "asymmetry": 0.47, "isotope": "33S", "quadrupole_coupling_size_MHz": 2.39, "highest_NQR_line_MHz": 1.24}, "S3": {"Vzz_1e21_V_per_m2": -5.1, "asymmetry": 0.08, "isotope": "33S", "quadrupole_coupling_size_MHz": 8.56, "highest_NQR_line_MHz": 4.29}}}, "structure": {"cell": {"a": 8.017, "b": 3.842, "c": 8.484, "beta": 102.08}, "sites": [["Ca", "2e", 0.1822, 0.25, 0.2336], ["Y", "2e", 0.6706, 0.25, 0.1736], ["Cu", "2e", 0.0844, 0.25, 0.5832], ["S", "2e", 0.0976, 0.25, 0.8603], ["S", "2e", 0.575, 0.25, 0.8379], ["S", "2e", 0.7796, 0.25, 0.4965]], "relaxed_in": "r²SCAN", "starting_structure": "a calculated one from the Open Quantum Materials Database"}, "ground_state": {"method": "r²SCAN", "program": "dft", "energy_above_hull_meV_per_atom": 15, "magnetic_order": "none"}, "notes_on_the_results": {"notes": ["By Löwdin's projections, Cu's d orbitals hold 9.78 electrons, and dxy + dx²−y² − (dxz + dyz)/2 − dz² is +0.02, with z along the axis of Vzz. These counts move charge from anions to cations, so they compare only between sites with like neighbours, and to about 0.03 electron. A positive imbalance makes Vzz more positive, but uneven p orbitals, which aren't counted, often outweigh it.", "Where the asymmetry is near 1, Vzz's sign and axis say little.", "The remaining notes are on the crystal's structure and ground state.", "The crystal lies 15 meV per atom above another structure of this formula, one from OQMD in space group Pnma."]}, "run_times": {"this_property": ["r²SCAN single point with electric field gradients (12 atoms, 150 k-points): 21 s on 4 vCPUs (AMD EPYC).", "r²SCAN single point (12 atoms, 150 k-points): 26 s on 4 vCPUs (AMD EPYC).", "Together these used 3.1 vCPU-minutes."]}}